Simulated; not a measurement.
{"material": "amorphous Sb₄₃Si₁₉Se₂₈Te₁₀", "family": "selector and phase-change alloys", "design": {"base": "Sb", "second": "Te", "second_percent": 10, "third": "Se", "third_percent": 28, "fourth": "Si", "fourth_percent": 19}, "nominal_atomic_percent": {"Sb": 43.0, "Se": 28.0, "Si": 19.0, "Te": 10.0}, "method": "One cell of this glass, which learned potentials quenched from the melt and DFT then relaxed. One cell's values scatter about the glass's. The melts were cooled under a load, which was chosen to bring six trial glasses near their measured densities. So fast a quench leaves more disorder than a real glass has, and the composition may really crystallise or unmix. VASP then calculated the cells in r²SCAN+rVV10 at one k-point, without spin. A cell counts as relaxed if no force is over 0.15 eV/Å. A learned potential proposes how the ions follow a strain or a field, and directions in which it slides are pinned. That can leave one cell's modulus a fifth too high. The moduli are Voigt's averages, an upper bound. Neighbours are counted within 0.4 Å of the sum of their covalent radii but not across four-membered rings, and their means are over the atoms. The mean bond length averages each kind of bond's median. The formation energy is from the elements' crystals and molecules, whose runs had their own cutoff and k-meshes, with no correction. The electrons' responses are plain r²SCAN's. The spectrum is of independent electrons on a finer mesh, with the empty bands raised by HSE06's shift. Tauc's line is fitted where α is 100,000 to 400,000 per cm. The index is at 1550 nm, from that spectrum alone. The index leaves out the defects' absorption, below the Tauc gap or under 0.25 eV in r²SCAN. A nearly gapless cell's index can be a fifth from the others'.", "check_against_measurements": {"summary": "Against measurements on chalcogenide films and glasses, this method's mean error, and its root-mean-square error in a change, were: density 3% low and 4% (32 cases, and 1 with no value); Young's modulus 14% low and 20% (32 cases); index 7% high and 11% (18 cases); dielectric constant κ 4% high and 24% (8 cases, and 2 with no value); Tauc gap 22% low and 29% (27 cases). Over amorphous materials of all sorts, they were 1% high and 2% for 50 bond lengths, and 1% high and 13% for 53 coordination numbers. Between like materials the Tauc gap did no better than predicting no change. There were too few cases to judge dielectric constant κ. No formation energy or thermal conductivity was compared.", "properties": {"density": {"bar": "met", "least_change_taken_as_resolved": "10%"}, "Young's modulus": {"bar": "missed, with an error in a change of 20%, against a bar of 13% and 44% for predicting no change", "least_change_taken_as_resolved": "22%"}, "refractive index": {"bar": "missed, with an error in a change of 11%, against a bar of 3.5% and 22% for predicting no change", "least_change_taken_as_resolved": "13%"}, "mean bond length": {"bar": "missed, with an error in a change of 2.7% among films, against a bar of 2% and 22% for predicting no change", "least_change_taken_as_resolved": "4%"}, "mean coordination number": {"bar": "missed, with an error in a change of 13% (15% among films), against a bar of 10% and 69% for predicting no change", "least_change_taken_as_resolved": "17%"}}, "failed": {"Tauc gap, between like materials": "an error in a change of 29%, against a bar of 9% and 24% for predicting no change"}}, "doubts": ["Its gap in r²SCAN is under 0.25 eV on the spectrum's finer mesh, and defect levels often inflate such a cell's ε∞, which here is 13.6."], "atoms_in_the_cell": {"Sb": 44, "Se": 28, "Si": 19, "Te": 10}, "density_g_per_cm3": 4.89, "youngs_modulus_gpa": 24.646, "mean_coordination": 2.851, "mean_bond_length_angstrom": 2.633, "formation_energy_ev_per_atom": -0.064, "static_dielectric_constant": 18.919, "refractive_index": 4.027, "tauc_gap_ev": 0.654, "bulk_modulus_gpa": 17.483, "shear_modulus_gpa": 9.741, "electronic_dielectric_constant": 13.595, "hse06_gap_between_levels_at_gamma_ev": 0.616, "failures": [], "structure_from_the_learned_potential": {"cubic_cell_side_angstrom": 14.635, "positions_angstrom": {"Sb": [[7.795, 2.505, 8.788], [9.838, 5.954, 4.11], [12.929, 7.548, 14.289], [0.063, 11.274, 3.96], [13.372, 2.052, 11.765], [1.861, 12.199, 1.857], [6.356, 13.957, 6.099], [0.804, 1.01, 3.851], [9.444, 10.892, 8.51], [5.801, 0.004, 12.994], [12.618, 9.03, 2.938], [8.961, 4.67, 7.021], [9.435, 13.523, 10.675], [9.151, 5.648, 13.938], [10.226, 14.381, 3.634], [14.488, 14.391, 1.429], [5.439, 2.469, 14.548], [10.529, 7.182, 1.534], [14.401, 13.631, 5.625], [5.026, 0.058, 10.047], [9.713, 14.255, 14.524], [10.911, 10.619, 4.585], [1.967, 9.807, 5.5], [9.4, 11.403, 2.257], [7.437, 0.441, 3.204], [5.436, 10.652, 7.692], [0.17, 3.865, 9.954], [8.783, 1.244, 12.22], [5.904, 2.065, 6.657], [9.736, 3.09, 0.54], [3.277, 12.44, 10.793], [8.256, 8.931, 1.398], [7.486, 12.521, 14.068], [12.014, 11.156, 1.052], [11.118, 0.25, 8.769], [11.615, 13.414, 12.488], [4.666, 9.096, 13.407], [14.433, 2.03, 7.747], [1.781, 13.128, 7.709], [3.882, 12.319, 5.887], [11.537, 12.458, 7.228], [3.262, 13.393, 13.528], [9.272, 8.978, 6.281], [0.639, 9.948, 0.421]], "Se": [[10.64, 7.742, 10.427], [4.304, 7.06, 4.321], [0.274, 4.08, 5.983], [4.342, 10.156, 2.162], [0.224, 6.266, 2.557], [2.026, 0.939, 12.779], [12.16, 6.328, 5.272], [3.555, 4.491, 6.628], [12.234, 5.468, 12.82], [3.047, 3.844, 2.757], [0.931, 7.416, 6.087], [9.464, 13.584, 6.014], [2.249, 9.949, 13.027], [4.05, 7.508, 8.151], [12.834, 3.514, 2.907], [6.993, 6.336, 6.619], [13.206, 9.623, 8.423], [4.768, 3.807, 11.283], [2.712, 6.622, 0.193], [6.629, 13.092, 8.638], [12.757, 5.231, 9.071], [14.534, 7.647, 11.394], [14.327, 11.255, 11.603], [4.1, 7.283, 11.598], [0.515, 3.56, 14.574], [2.106, 9.846, 9.2], [7.535, 5.92, 10.745], [11.476, 2.679, 6.241]], "Si": [[0.148, 9.585, 10.085], [6.227, 4.396, 9.604], [1.486, 1.478, 0.306], [3.117, 8.784, 3.387], [11.455, 9.608, 13.661], [7.43, 2.524, 1.621], [1.656, 7.915, 1.785], [10.541, 3.727, 2.918], [9.971, 2.172, 4.541], [3.062, 6.7, 6.221], [12.069, 10.914, 11.83], [1.652, 4.954, 1.352], [12.574, 6.598, 10.842], [5.685, 5.772, 12.104], [11.39, 9.827, 9.809], [7.899, 3.019, 5.285], [5.235, 5.568, 7.809], [3.45, 1.911, 1.556], [12.865, 4.17, 5.1]], "Te": [[6.366, 5.948, 14.535], [6.926, 10.243, 5.355], [8.954, 9.267, 13.32], [2.503, 1.214, 7.888], [5.598, 10.968, 11.418], [3.564, 0.247, 3.464], [6.889, 4.332, 3.333], [10.773, 2.904, 11.042], [6.1, 13.083, 1.838], [13.65, 14.49, 9.976]]}}, "structure_relaxed_by_dft": {"cubic_cell_side_angstrom": 14.713, "positions_angstrom": {"Sb": [[7.779, 2.587, 8.811], [9.894, 5.952, 4.024], [13.017, 7.538, 14.36], [0.059, 11.359, 3.979], [13.303, 2.017, 11.828], [1.912, 12.34, 1.955], [6.296, 14.094, 6.213], [0.781, 1.047, 4.001], [9.46, 10.871, 8.556], [5.757, 0.021, 13.135], [12.665, 8.981, 2.964], [9.034, 4.613, 7.04], [9.424, 13.554, 10.919], [9.252, 5.632, 14.012], [10.208, 14.442, 3.613], [14.602, 14.476, 1.572], [5.418, 2.516, 14.659], [10.684, 7.233, 1.492], [14.51, 13.657, 5.717], [5.03, 0.111, 10.152], [9.753, 14.232, 14.613], [10.983, 10.615, 4.621], [2.108, 9.905, 5.364], [9.409, 11.334, 2.317], [7.397, 0.513, 3.241], [5.556, 10.75, 7.792], [0.11, 3.859, 10.094], [8.793, 1.215, 12.414], [5.9, 2.165, 6.664], [9.829, 3.094, 0.556], [3.287, 12.472, 10.813], [8.34, 8.894, 1.318], [7.399, 12.613, 14.253], [12.039, 11.125, 1.083], [10.838, 0.299, 8.857], [11.723, 13.414, 12.572], [4.807, 9.216, 13.518], [14.568, 2.099, 7.823], [1.771, 13.162, 7.83], [3.903, 12.419, 5.997], [11.399, 12.623, 7.277], [3.251, 13.365, 13.589], [9.328, 8.964, 6.34], [0.694, 10.085, 0.466]], "Se": [[10.786, 7.768, 10.37], [4.37, 7.089, 4.323], [0.247, 4.164, 6.1], [4.629, 10.009, 2.011], [0.27, 6.35, 2.598], [1.929, 0.823, 12.939], [12.173, 6.31, 5.292], [3.529, 4.599, 6.733], [12.452, 5.509, 12.798], [3.004, 3.903, 2.779], [1.002, 7.59, 6.054], [9.328, 13.533, 5.923], [2.352, 10.033, 13.14], [4.12, 7.639, 8.161], [12.924, 3.499, 2.939], [7.053, 6.289, 6.572], [13.26, 9.799, 8.388], [4.818, 3.894, 11.336], [2.631, 6.627, 0.09], [6.72, 13.268, 8.726], [12.799, 5.157, 9.096], [0.037, 7.646, 11.168], [14.451, 11.273, 11.612], [4.163, 7.388, 11.733], [0.503, 3.534, 14.672], [2.134, 9.987, 9.116], [7.571, 6.038, 10.755], [11.578, 2.59, 6.249]], "Si": [[0.171, 9.659, 10.01], [6.252, 4.511, 9.646], [1.494, 1.482, 0.394], [3.256, 8.799, 3.267], [11.554, 9.601, 13.698], [7.479, 2.547, 1.589], [1.706, 7.967, 1.741], [10.629, 3.696, 2.957], [10.028, 2.129, 4.573], [3.118, 6.812, 6.234], [12.201, 10.929, 11.872], [1.621, 4.994, 1.338], [12.73, 6.636, 10.81], [5.756, 5.861, 12.167], [11.492, 9.893, 9.836], [7.939, 2.986, 5.27], [5.274, 5.669, 7.83], [3.471, 1.947, 1.646], [12.928, 4.163, 5.142]], "Te": [[6.468, 6.01, 14.606], [6.993, 10.29, 5.432], [9.057, 9.307, 13.321], [2.538, 1.206, 7.987], [5.662, 11.063, 11.408], [3.56, 0.406, 3.676], [6.897, 4.334, 3.333], [10.737, 2.909, 11.106], [6.031, 13.167, 1.974], [13.401, 14.546, 9.958]]}}, "run_times": ["melt and quench on a learned NEP in LAMMPS, and an anneal on PET-MAD-S 1.6, 6 runs (99 to 101 atoms): 1,061 to 1,288 s each on 4 vCPUs (AMD EPYC).", "r²SCAN+rVV10 relaxation in VASP, 6 runs (99 to 101 atoms): 579 to 1,479 s each on 16 vCPUs (AMD EPYC, Intel Xeon).", "r²SCAN response to a field in VASP, 4 runs (99 to 101 atoms): 3,644 to 6,607 s each on 16 vCPUs (AMD EPYC).", "r²SCAN+rVV10 elastic constants in VASP, 6 runs (99 to 101 atoms): 654 to 2,455 s each on 16 vCPUs (AMD EPYC, Intel Xeon).", "HSE06 levels in VASP, 4 runs (99 to 101 atoms): 135 to 248 s each on 16 vCPUs (AMD EPYC, Intel Xeon).", "r²SCAN optical spectrum in VASP, 4 runs (99 to 101 atoms): 626 to 1,082 s each on 16 vCPUs (AMD EPYC, Intel Xeon).", "r²SCAN+rVV10 force constants in VASP, 2 runs (101 atoms): 596 to 640 s each on 16 vCPUs (AMD EPYC, Intel Xeon)."]}